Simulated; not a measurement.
{"formula": "NaFePO4", "space_group": "Pnma", "property": "electric field gradients and quadrupole couplings", "method": {"name": "r²SCAN+U (U = 2.5 eV on Fe)", "program": "dft", "known_error": "In our tests on 74 crystals, none a known magnet or with a U, 83 quadrupole couplings lay typically 10% from the measured ones, but small ones can be far off, and in four salts with nearly degenerate d orbitals Fe's Mössbauer splittings were mostly 1.6 to 3 times too large."}, "notes": ["The gradients are for atoms at rest. Vzz is the tensor's principal value of largest size. A coupling is the size of eQVzz/h, for the isotope's tabulated quadrupole moment Q (Stone, IAEA, INDC(NDS)-0833, 2021). A site's number counts its element's sites in the structure's order.", "The gradients are those of the magnetic state, whose order, uneven filling of the orbitals or slight distortion can give a site a gradient or an asymmetry that the structure's symmetry forbids. Where it makes a site's atoms differ, the largest is given. An NQR line leaves out the hyperfine field of that order, which would split it.", "The remaining notes are on the crystal's structure and ground state.", "A real form can lie above another if it is made at high pressure or temperature. DFT can also misrank two forms, as r²SCAN puts rutile above anatase, and hcp Co above bcc.", "In our tests on oxides, the gap in r²SCAN with a U missed measured ones by 0.5 eV on average, and was about as often too wide as too narrow.", "r²SCAN+U can choose the wrong magnetic order, or give one to a crystal that really has none."], "caution": "The crystal's structure or ground state is in some doubt; see the notes after the results.", "structure": {"cell": {"a": 10.4, "b": 6.209, "c": 4.966}, "sites": [["Na", "4a", 0, 0, 0], ["Fe", "4c", 0.2143, 0.25, 0.4819], ["P", "4c", 0.3928, 0.25, 0.94], ["O", "4c", 0.0322, 0.25, 0.6647], ["O", "4c", 0.3889, 0.25, 0.2475], ["O", "8d", 0.1777, 0.5531, 0.3129]], "relaxed_in": "r²SCAN+U (U = 2.5 eV on Fe)", "starting_structure": "a measured one from the Crystallography Open Database"}, "values": {"sites": {"Na": {"Vzz_1e21_V_per_m2": 1.54, "asymmetry": 0.37, "Vzz_axis": "at 75° to its shortest bond (to O)", "isotope": "23Na", "quadrupole_coupling_size_MHz": 3.88, "highest_NQR_line_MHz": 1.98}, "Fe": {"Vzz_1e21_V_per_m2": 17.4, "asymmetry": 0.51}, "P": {"Vzz_1e21_V_per_m2": -1.16, "asymmetry": 0.73}, "O1": {"Vzz_1e21_V_per_m2": 9.21, "asymmetry": 0.21, "isotope": "17O", "quadrupole_coupling_size_MHz": 5.7, "highest_NQR_line_MHz": 1.7}, "O2": {"Vzz_1e21_V_per_m2": 8.78, "asymmetry": 0.25, "isotope": "17O", "quadrupole_coupling_size_MHz": 5.44, "highest_NQR_line_MHz": 1.61}, "O3": {"Vzz_1e21_V_per_m2": 8.28, "asymmetry": 0.54, "isotope": "17O", "quadrupole_coupling_size_MHz": 5.12, "highest_NQR_line_MHz": 1.46}}}, "ground_state": {"method": "r²SCAN+U", "program": "dft", "energy_above_hull_meV_per_atom": 7, "magnetic_order": "antiferromagnetic"}, "notes_on_the_results": {"notes": ["The remaining notes are on the crystal's structure and ground state.", "The crystal lies 7 meV per atom above another structure of this formula, a measured one (COD 4001804) in space group Pnma too but with its atoms arranged differently.", "The electrons with a U may settle in several states, and this is the lowest that a search found in this cell."]}, "run_times": {"this_property": ["r²SCAN+U single point with electric field gradients (28 atoms, 120 k-points, spin-polarised): 46 s on 16 vCPUs (AMD EPYC)."]}}